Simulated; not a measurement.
{"material": "amorphous Hf₆₁Ta₃₉ oxide", "nominal_atomic_percent": {"Hf": 19.09, "O": 68.7, "Ta": 12.21}, "how_its_cells_were_made": "The learned potential PET-MAD-S 1.6 cooled 6 melts of about 99 atoms (starting temperature 4400 to 4500 K) at 98 to 99 K/ps, with its pressure corrected to DFT's, to 45% of their starting temperature, and then to 300 K in a few ps. VASP, in r²SCAN+rVV10 without spin, then relaxed each glass's atoms and volume at 0 K. Springs kept the hot anions from pairing. So fast a quench leaves more disorder than a real glass has, and the composition may really crystallise or unmix.", "cell": "Number 2 of 6. One cell's values scatter about the glass's.", "atoms_in_the_cell": {"Hf": 19, "O": 68, "Ta": 12}, "structure": {"method": "A learned potential's quench, last relaxed in r²SCAN+rVV10 by our DFT code.", "cubic_cell_side_angstrom": 10.772, "positions_angstrom": {"Hf": [[1.91, 1.03, 2.15], [8.78, 7.21, 6.04], [8.7, 4.14, 5.62], [1.03, 4.82, 5.03], [9.62, 7.97, 0.67], [6.45, 9.41, 7.19], [0.67, 1.88, 6.88], [0.78, 5.94, 2.28], [0.32, 1.26, 10.07], [3.94, 3.83, 2.89], [5.89, 4.16, 0.4], [8.38, 5.78, 2.87], [7.69, 9.99, 10.37], [3.14, 2.84, 9.92], [7.86, 9.26, 3.54], [5.51, 7.21, 2.03], [0.42, 8.68, 4.22], [5.97, 2.76, 7.66], [2.0, 8.85, 1.12]], "O": [[1.77, 9.9, 3.1], [6.74, 0.67, 7.13], [8.06, 7.85, 10.16], [5.01, 7.26, 5.87], [1.13, 6.76, 4.07], [5.76, 2.93, 2.28], [10.43, 3.07, 5.39], [4.79, 6.16, 0.26], [7.78, 2.79, 6.67], [3.46, 7.92, 2.3], [2.67, 4.82, 9.44], [7.48, 2.25, 9.01], [9.61, 7.38, 8.0], [7.04, 4.96, 9.68], [9.7, 6.08, 1.3], [5.56, 8.74, 3.55], [0.17, 0.06, 8.2], [8.65, 9.56, 1.35], [9.52, 5.2, 9.51], [2.68, 8.65, 5.03], [4.41, 9.5, 7.11], [5.09, 3.25, 9.44], [9.88, 2.51, 8.33], [5.55, 4.58, 6.91], [4.74, 5.68, 3.56], [8.22, 2.91, 3.93], [10.27, 5.65, 5.95], [3.94, 7.0, 8.34], [1.83, 6.75, 0.52], [1.73, 8.29, 7.73], [9.35, 7.64, 4.02], [8.37, 9.84, 8.17], [9.7, 10.25, 3.89], [3.67, 10.43, 1.75], [8.17, 5.4, 7.19], [10.44, 8.71, 6.11], [2.02, 3.19, 5.99], [5.82, 8.81, 0.84], [3.33, 8.76, 10.31], [1.04, 10.61, 0.61], [3.16, 2.03, 3.34], [9.1, 0.6, 9.92], [1.9, 0.67, 5.9], [1.82, 2.22, 0.57], [6.49, 0.56, 0.69], [3.89, 3.81, 0.88], [6.68, 5.42, 1.8], [7.04, 7.55, 7.67], [2.83, 5.78, 5.96], [7.7, 5.74, 4.76], [10.26, 2.91, 0.11], [7.12, 0.39, 3.47], [0.35, 8.1, 2.09], [0.54, 1.69, 3.41], [4.38, 3.5, 4.89], [5.94, 9.86, 9.26], [7.51, 7.57, 2.43], [2.04, 4.57, 3.11], [9.58, 0.91, 6.12], [4.31, 1.84, 7.01], [4.29, 0.19, 4.62], [7.56, 8.91, 5.51], [0.08, 8.58, 10.01], [3.9, 0.92, 10.11], [1.65, 2.13, 8.71], [9.1, 1.44, 2.13], [7.7, 3.16, 0.67], [10.21, 4.88, 3.44]], "Ta": [[8.86, 3.48, 9.86], [7.22, 1.68, 2.09], [4.62, 5.42, 5.53], [8.55, 1.02, 7.78], [9.6, 1.47, 4.02], [3.43, 8.0, 6.76], [3.38, 1.76, 5.41], [4.66, 10.11, 10.69], [0.02, 8.9, 8.06], [3.81, 9.44, 3.63], [8.03, 6.34, 8.83], [3.26, 6.45, 9.99]]}}, "density": {"method": "The volume that VASP's r²SCAN+rVV10 gave after the learned potential's quench.", "known_error": "It was 4% from the measured density (root mean square) in 45 oxide glasses and dense films.", "g_per_cm3": 8.83}, "thermal_conductivity": {"method": "Calculated by the harmonic theory of Allen and Feldman, in r²SCAN+rVV10 without spin, by our plane-wave PAW DFT code. That relaxed the cell's atoms again at its volume, to 0.003 eV/Å, and found its force constants by perturbation theory, at 500 eV and Γ. They were interpolated to 4×4×4 wavevectors, with the long-ranged forces of the Born charges. A mode's diffusivity sums its couplings to the others by the heat flux, and we gave that sum's delta function a Gaussian's standard deviation of 1.1 meV, which is four spacings of the lower half of the modes. The modes have Bose–Einstein statistics, and the structure is frozen at every temperature. Anharmonicity, the long free paths of sound waves, any electrons' heat and a film's interfaces are left out.", "known_error": "It usually reads low, and it failed its check on films. For about 55 bulk oxide glasses at room temperature, it gave a median 0.8 of the measured value, and 0.65 to 1.1 for eight in ten. About a quarter of those were measured as diffusivities, which we multiplied by our own heat capacities. For 19 oxide and nitride films the median was 0.8 too, but that range was 0.5 to 1.6, and it predicted the changes between one laboratory's films no better than assuming none. In–Zn and In–Ga–Zn oxides read 0.45 to 0.75, and no oxide of Hf or Zr could be checked. Other temperatures are nearly unchecked, and the cold values can be much lower still, as Si₃N₄'s was at 100 K.", "at_300_k_w_per_m_k": 0.755, "along_x_y_and_z_at_300_k_w_per_m_k": [0.726, 0.796, 0.743], "by_temperature_w_per_m_k": {"100 K": 0.371, "150 K": 0.51, "200 K": 0.617, "250 K": 0.697, "300 K": 0.755, "400 K": 0.83, "500 K": 0.873, "600 K": 0.899}}, "dielectric_response": {"method": "Perturbation theory in r²SCAN+rVV10 by our DFT code, on a shifted 2×2×2 mesh, with the ions' part from the harmonic modes at Γ. One soft mode can dominate that part in a cell.", "known_error": "These weren't themselves checked against measurements. In 356 oxide cells both constants were a median 2% above those of a method in VASP, whose static constant erred by about 25% against measured oxides. That one was 1.6 to 1.8 times too high for five of nine films with much La or Zr, and only 0.4 to 0.6 of the four highest measured constants, those of Nb₂O₅, SrTa₂O₆, LaLuO₃ and a bismuth borate.", "electronic_dielectric_constant": 4.42, "static_dielectric_constant": 19.4, "mean_born_charges_e": {"Hf": 5.15, "O": -2.49, "Ta": 5.97}}, "run_times": ["r²SCAN+rVV10 relaxation, perturbation theory with a field and Allen–Feldman sums in our DFT code (99 atoms): 670 s on 16 vCPUs (AMD EPYC)."]}